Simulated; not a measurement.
{"formula": "V5NiRh4", "space_group": "Pmmm", "property": "orbital make-up of the electronic states", "method": {"name": "r²SCAN, with Löwdin's projections of the states", "program": "our DFT code", "known_error": "In our tests on 61 crystals, our DFT code and VASP agreed within 0.05 eV on a centre and 1 point on a share nine times in ten, but another choice of orbitals often changes a share by 10 to 60% of itself, and typically moves a centre by 0.1 eV, or by 0.3 for an early metal's d and 0.7 for a metal's p."}, "notes": ["Our DFT code projects the states on free atoms' orbitals, made orthogonal by Löwdin's method, and our own script averages over energy, so counts and shares are approximate.", "A shell's centre is the mean energy of the middle 80% of its filled states, over all its element's atoms, and its marks are the means around their 10% and 90% points. Its count includes its share of the bonds, so a formally empty shell has one too.", "Energies are from the Fermi level, and states are counted down to −12 eV, or −17 for V 3d. A shell may have gaps between its marks, so its centre is a mean and needn't be a level. Weight in a distant band can pull a mark far out, and the centre too.", "Densities of states are of both spins, and are converged to about 5%, except beside narrow peaks and in dips. Those at the Fermi level are averaged over about 0.1 eV, so beside a steep edge they take in its tail.", "The rest of the states lies in shells that aren't named, such as most elements' outer s, or in no orbital, as between the atoms. Most metals' empty p shells aren't projected on, so their neighbours' counts and shares take in part of that weight.", "The remaining notes are on the crystal's structure and ground state.", "r²SCAN can give a metal moments that are too large, or that the real one lacks, and can choose the wrong order."], "values": {"filled_shells": {"V 3d": {"electrons_per_atom": 3.8, "centre_eV": -2.04, "lower_mark_eV": -4.6, "upper_mark_eV": -0.3}, "Ni 3d": {"electrons_per_atom": 8.8, "centre_eV": -2.29, "lower_mark_eV": -3.8, "upper_mark_eV": -1.0}, "Rh 4d": {"electrons_per_atom": 8.2, "centre_eV": -3.32, "lower_mark_eV": -5.0, "upper_mark_eV": -1.3}}, "states_at_the_fermi_level_per_eV_per_atom": 0.85, "mean_states_per_eV_per_atom_in_ranges_from_the_fermi_level": {"−1.5 to 0 eV": 1.09, "−0.3 to 0 eV": 0.86, "0 to 0.3 eV": 0.92, "0 to 1.5 eV": 1.21}, "shares_at_the_fermi_level_percent": {"V 3d": 65, "Rh 4d": 17, "Ni 3d": 8, "the rest": 10}, "states_at_the_fermi_level_per_eV_per_atom_of_its_element": {"V 3d": 1.1, "Ni 3d": 0.7, "Rh 4d": 0.35}}, "structure": {"cell": {"a": 2.722, "b": 3.613, "c": 13.402}, "sites": [["V", "1a", 0, 0, 0], ["V", "2q", 0, 0, 0.204], ["V", "2q", 0, 0, 0.4059], ["Ni", "1h", 0.5, 0.5, 0.5], ["Rh", "2t", 0.5, 0.5, 0.1022], ["Rh", "2t", 0.5, 0.5, 0.3068]], "relaxed_in": "r²SCAN", "starting_structure": "a calculated one from the Alexandria database"}, "ground_state": {"method": "r²SCAN", "program": "our DFT code", "energy_above_hull_meV_per_atom": 48, "magnetic_order": "antiferromagnetic"}, "notes_on_the_results": {"notes": ["Within 1.5 eV of the Fermi level the density of states, per eV and atom and averaged over about 0.1 eV, is highest (1.62) at +1.15 eV. Within 1.5 eV of the Fermi level it is lowest (0.83) at −0.05 eV."]}, "run_times": {"this_property": ["Our DFT code, r²SCAN single point with density of states, 2 runs (20 atoms, 2,400-point k-mesh for the density of states, spin-polarised): 10 min (1,280 k-points) and 10 min (325 k-points) on 16 vCPUs (AMD EPYC)."]}}